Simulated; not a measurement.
{"formula": "MnAl0.75Mg0.25Ge", "space_group": "P4/nmm", "property": "random alloy", "of": {"alloy": "MnAl1-xMgxGe", "x": 0.25}, "method": {"name": "r²SCAN on a special quasirandom cell of 60 atoms, at 0 K and without the entropy of mixing", "program": "The DFT code, and icet 4.0 for the arrangement", "known_error": "We have no test on such alloys, and in our tests on eight alloys of two metals, the mixing energy missed the measured or fitted one by 17 meV per atom on average, and by 48 in Cu–Au."}, "notes": ["In our tests on metals, r²SCAN made strong magnets' moments 14% too large on average, and gave moments to many that have no magnetic order, which can also shift a mixing energy.", "The distances are means over each shared site's 9 nearest atoms."], "values": {"mixing_energy_meV_per_atom": 37.2, "interaction_parameter_eV_per_shared_site": 0.595, "formation_energy_eV_per_atom": -0.186, "net_spin_moment_μB_per_atom": 0.75, "mean_sizes_of_spin_moments_in_atomic_spheres_μB": {"Mn": 2.43, "Al": 0.06, "Ge": 0.11}, "density_g_per_cm3": 5.66, "volume_Å3_per_atom": 15.05, "volume_above_vegards_law_percent": -2.8, "mean_nearest_neighbour_distances_Å": {"Mn–Al": 2.66, "Mn–Mg": 2.79, "Al–Ge": 2.69, "Mg–Ge": 2.71}}, "structure": {"origin_choice": 2, "cell": {"a": 3.845, "c": 6.109}, "sites": [["Mn", "2a", 0.75, 0.25, 0], [{"Al": 0.75, "Mg": 0.25}, "2c", 0.25, 0.25, 0.3088], ["Ge", "2c", 0.25, 0.25, 0.7276]], "relaxed_in": "r²SCAN", "starting_structure": "one between the relaxed MnAlGe and MgMnGe, both begun in the structure of MnAlGe, which is a measured one from the Crystallography Open Database"}, "ground_state": {"method": "r²SCAN", "program": "dft", "energy_above_hull_meV_per_atom": 52}, "notes_on_the_results": {"notes": ["Among measured and predicted phases the hull is of MnAl (P4/mmm), MgMnGe (P4/nmm) and Ge, and lies 15 meV per atom below the end members in this structure, from which the mixing energy is taken.", "The mixing energy takes the end members on the cell's own k-points, and would be 36.9 meV per atom with them on their usual meshes. In our tests on small cells of metals, the k-points left errors of up to 4 meV per atom in the mixing energy.", "The cell's spins were started in the ferromagnetic order that was found for MnAlGe. Another cell, which was started in MgMnGe's order, gave a mixing energy of 46.6 meV per atom, at x = 0.25. No other start was tried, so a lower state may exist, and a real alloy's spins may be disordered. The mixing energy is taken from each end member's own lowest state, which for MgMnGe is antiferromagnetic.", "The structure is the supercell's average, in MnAlGe's symmetry, and the atoms lie up to 0.12 Å from its sites. A learned potential took the relaxation's first steps, and DFT finished it.", "The formation energy is relative to antiferromagnetic δ-Mn (lower in r²SCAN than its usual form), fcc Al, hcp Mg and diamond Ge."]}, "run_times": {"this_property": ["r²SCAN single point, 19 runs: from 5 s (6 atoms, 490 k-points, light settings) to 50 s (12 atoms, 256 k-points, spin-polarised, light settings) on 4 vCPUs, summing to 5.6 min.", "r²SCAN single point, 6 runs (spin-polarised): from 6 s (12 atoms, 245 k-points, light settings) to 16 s (24 atoms, 324 k-points) on 16 vCPUs, summing to 59 s.", "r²SCAN relaxation, 2 runs (spin-polarised, 7 steps): 14 s (6 atoms, 400 k-points) and 32 s (12 atoms, 196 k-points) on 4 vCPUs (Intel Xeon).", "r²SCAN relaxation, 2 runs (spin-polarised): 4 s (24 atoms, 98 k-points, 5 steps) and 5 s (12 atoms, 224 k-points, 7 steps) on one H100 GPU.", "r²SCAN relaxation (12 atoms, 200 k-points, spin-polarised, 7 steps): 10 s on 16 vCPUs (AMD EPYC).", "r²SCAN single point with band energies (6 atoms, 1,296 k-points, bands at 233 k-points, spin-polarised): 15 s on 4 vCPUs (AMD EPYC 9R45).", "The learned potential PET-OMat, first guess at the structure, which DFT may not use (6 atoms): 10 s on 4 vCPUs (AMD EPYC).", "r²SCAN single point, 15 runs (spin-polarised): from 9 s (6 atoms, 100 k-points) to 2.3 min (6 atoms, 960 k-points) on 4 vCPUs (Intel Xeon), summing to 8.5 min.", "r²SCAN single point, 6 runs (spin-polarised): from 5 s (12 atoms, 200 k-points, light settings) to 6.0 min (60 atoms, 5×5×5 k-mesh) on 16 vCPUs (AMD EPYC), summing to 9.8 min.", "r²SCAN relaxation, 4 runs (spin-polarised): from 12 s (6 atoms, 384 k-points, 10 steps) to 7.1 min (60 atoms, 48 k-points, 6 steps) on 16 vCPUs (AMD EPYC), summing to 12 min.", "r²SCAN relaxation (6 atoms, 150 k-points, spin-polarised, 6 steps): 18 s on 4 vCPUs (Intel Xeon).", "r²SCAN single point with band energies, 2 runs (6 atoms, 810 k-points, spin-polarised): 12 s (bands at 193 k-points) and 12 s (bands at 613 k-points) on 16 vCPUs (AMD EPYC).", "r²SCAN single point with band energies (6 atoms, 810 k-points, bands at 13 k-points, spin-polarised): 23 s on 4 vCPUs (Intel Xeon).", "The learned potential PET-OMat, relaxations of the shaken end members, with the choice of their supercell (60 atoms): 31 s on 4 vCPUs (AMD EPYC).", "icet and the learned potential PET-OMat, search for a special quasirandom structure, and its relaxation to start DFT from (60 atoms): 30 s on 4 vCPUs (AMD EPYC).", "Together these used 7.2 vCPU-hours and 9 s of an H100.", "Its runs, timed or not, include those on its pure end members."]}}